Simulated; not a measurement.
{"material": "monolayer GaSe on V(110)", "family": "contacts to monolayer semiconductors", "design": {"channel": "GaSe", "contact": "V", "face": null}, "system": "monolayer GaSe on V(110)", "channel": "GaSe", "contact": "V", "contact_structure": "bcc", "contact_face": "(110)", "method": "One unstrained sheet on a slab of the contact, relaxed in r²SCAN+rVV10 by our DFT code, with 0.1 eV of Gaussian smearing, from a structure that the learned potential PET-MAD had chosen and relaxed. The free sheet's HSE06 band edges, with spin–orbit shifts from r²SCAN in VASP, are placed by the electrostatic potential at the sheet's innermost atoms. The values are the cells' weighted mean.", "check_against_measurements": {"summary": "Against published spectra of 18 monolayers on clean conductors (such as those of Bruix et al.), hole barriers were 0.20 eV off (root mean square, and 0.64 at worst), and the change from one channel to another 0.13 eV off, while three monolayer transistors' electron barriers (Xing et al. and Liu et al.) were 0.16 to 0.63 eV under the calculated ones. The change from one contact to another is much less sure: in those spectra it was 0.23 eV off, no better than predicting no change (0.20), and in devices, mostly of thicker flakes that were calculated as one sheet, it was 0.34 eV off against 0.42, a gain that rests on one laboratory's series, with only 5 of 14 large calculated changes measured at half their size or more. One more measured contact gave no result, as its relaxation didn't settle. A later comparison, with one spectrum each of MoSSe, WSSe, PtTe₂, phosphorene, arsenene and PbI₂ (such as that of Sakano et al.), was worse: their hole barriers were 0.38 eV off (0.73 for phosphorene), and a change of channel 0.41 eV, against 0.73 for predicting none. Beyond those, only the dichalcogenides of Mo and W, PtSe₂, InSe and GaSe were compared. The other properties, the metallic compounds and most of the other contacts weren't.", "properties": {"electron barrier": {"bar": "missed, with an error of 0.23 eV in a change of contact in spectra, against 0.20 for predicting no change, though it met the bar in devices and, over all the spectra, for a change of channel", "least_change_taken_as_resolved": "0.45 eV"}, "hole barrier": {"bar": "missed, with an error of 0.23 eV in a change of contact in spectra, against 0.20 for predicting no change, though it met the bar in devices and, over all the spectra, for a change of channel", "least_change_taken_as_resolved": "0.45 eV"}}, "failed": {"a barrier's change between two contacts, against spectra": "an error in a change of 0.23 eV, against a bar of 0.40 and 0.20 for predicting no change, though it beat that against devices"}}, "limits": "This is an ideal, clean and static contact to an undoped sheet, unlike a metal that is evaporated straight onto one. The free sheet's edges are moved rigidly, which leaves out the contact's screening of the gap and the mixing of their states. Barriers read from transistors can be far lower. Only pure Fe, Co and Ni have spin, and no charge density wave is looked for, though a contact's free top layer can relax into one. The sheet can shift one thin slab's work function by up to about 0.3 eV.", "caution": "Some of these results are doubtful; see the notes after them.", "definitions": "The electron barrier is the sheet's conduction edge less the Fermi level, and the hole barrier the Fermi level less its valence edge. The spacing is between the two facing planes of atoms. The work of separation parts the two without letting either relax.", "free_sheet": {"structure": "GaSe type", "lattice_A": [3.75, 3.75], "ionisation_energy_eV": 6.312, "electron_affinity_eV": 3.324}, "values": {"electron_barrier_eV": 1.477, "hole_barrier_eV": 1.511, "work_function_of_slab_underside_eV": 5.058, "vacuum_level_change_on_adding_sheet_eV": -0.194, "rigid_work_of_separation_J_per_m2": 3.643, "spacing_between_outer_planes_A": 2.016}, "cells": [{"contact_thickness": "5 planes", "contact_strains": [0.0137, -0.04], "area_A2": 48.72, "weight": 0.5, "values": {"electron_barrier_eV": 1.48, "hole_barrier_eV": 1.508, "work_function_of_slab_underside_eV": 5.06, "vacuum_level_change_on_adding_sheet_eV": -0.193, "rigid_work_of_separation_J_per_m2": 3.628, "spacing_between_outer_planes_A": 2.016}, "largest_force_eV_per_A": 0.037, "structure_from_learned_potential": {"cell_A": [[-0.0, 6.496, 0.0], [-7.5, 0.0, 0.0], [0.0, 0.0, 29.841]], "symbols": ["Ga", "Ga", "Se", "Se", "Ga", "Ga", "Se", "Se", "Ga", "Ga", "Se", "Se", "Ga", "Ga", "Se", "Se", "V", "V", "V", "V", "V", "V", "V", "V", "V", "V", "V", "V", "V", "V", "V", "V", "V", "V", "V", "V", "V", "V", "V", "V", "V", "V", "V", "V", "V", "V", "V", "V", "V", "V", "V", "V", "V", "V", "V", "V"], "positions_A": [[-4.766, 3.391, 21.433], [-4.507, 4.15, 19.068], [-4.735, 5.576, 22.635], [-5.902, 6.965, 17.299], [-6.666, 6.554, 21.535], [-7.51, 7.096, 19.285], [-6.65, 8.818, 22.595], [-6.583, 10.188, 17.651], [-1.07, 3.536, 21.599], [-0.904, 2.912, 19.232], [-1.035, 5.623, 22.841], [-1.567, 6.038, 17.398], [-2.821, 6.737, 21.499], [-3.521, 6.481, 19.069], [-2.921, 8.872, 22.714], [-2.936, 9.067, 17.776], [-0.016, 0.008, 15.492], [-0.933, 4.046, 15.732], [-1.88, 1.624, 15.59], [-2.905, 5.625, 15.392], [-3.752, 3.263, 15.502], [-4.58, 0.866, 15.378], [-5.622, 4.908, 15.614], [-6.56, 2.397, 15.559], [-6.094, 0.406, 13.4], [-7.032, 4.466, 13.4], [-0.469, 2.03, 13.4], [-1.406, 6.09, 13.4], [-2.344, 3.654, 13.4], [-3.282, 1.218, 13.4], [-4.219, 5.278, 13.4], [-5.157, 2.842, 13.4], [-4.688, 0.812, 11.224], [-5.625, 4.872, 11.224], [-6.563, 2.436, 11.224], [0.0, 0.0, 11.224], [-0.938, 4.06, 11.224], [-1.875, 1.624, 11.224], [-2.813, 5.684, 11.224], [-3.75, 3.248, 11.224], [-3.282, 1.218, 9.027], [-4.219, 5.278, 9.027], [-5.157, 2.842, 9.027], [-6.094, 0.406, 9.027], [-7.032, 4.466, 9.027], [-0.469, 2.03, 9.027], [-1.406, 6.09, 9.027], [-2.344, 3.654, 9.027], [-1.875, 1.624, 7.0], [-2.813, 5.684, 7.0], [-3.75, 3.248, 7.0], [-4.688, 0.812, 7.0], [-5.625, 4.872, 7.0], [-6.563, 2.436, 7.0], [0.0, 0.0, 7.0], [-0.938, 4.06, 7.0]]}, "structure_after_dft": {"cell_A": [[-0.0, 6.496, 0.0], [-7.5, 0.0, 0.0], [0.0, 0.0, 29.841]], "symbols": ["Ga", "Ga", "Se", "Se", "Ga", "Ga", "Se", "Se", "Ga", "Ga", "Se", "Se", "Ga", "Ga", "Se", "Se", "V", "V", "V", "V", "V", "V", "V", "V", "V", "V", "V", "V", "V", "V", "V", "V", "V", "V", "V", "V", "V", "V", "V", "V", "V", "V", "V", "V", "V", "V", "V", "V", "V", "V", "V", "V", "V", "V", "V", "V"], "positions_A": [[-4.825, 3.505, 21.314], [-4.537, 4.221, 18.935], [-4.799, 5.654, 22.576], [-5.876, 6.998, 17.288], [-6.71, 6.624, 21.471], [-7.492, 7.159, 19.216], [-6.687, 8.913, 22.483], [-6.661, 10.184, 17.596], [-1.12, 3.61, 21.495], [-0.992, 2.92, 19.173], [-1.115, 5.704, 22.718], [-1.564, 6.012, 17.401], [-2.905, 6.808, 21.402], [-3.541, 6.534, 18.988], [-2.987, 8.956, 22.583], [-3.041, 8.979, 17.834], [-0.02, 0.024, 15.469], [-0.922, 4.049, 15.669], [-1.86, 1.64, 15.587], [-2.912, 5.625, 15.411], [-3.736, 3.282, 15.494], [-4.562, 0.829, 15.342], [-5.616, 4.884, 15.608], [-6.563, 2.363, 15.534], [-6.094, 0.406, 13.389], [-7.032, 4.466, 13.389], [-0.469, 2.03, 13.389], [-1.406, 6.09, 13.389], [-2.344, 3.654, 13.389], [-3.282, 1.218, 13.389], [-4.219, 5.278, 13.389], [-5.157, 2.842, 13.389], [-4.688, 0.812, 11.25], [-5.625, 4.872, 11.25], [-6.563, 2.436, 11.25], [0.0, 0.0, 11.25], [-0.938, 4.06, 11.25], [-1.875, 1.624, 11.25], [-2.813, 5.684, 11.25], [-3.75, 3.248, 11.25], [-3.282, 1.218, 9.106], [-4.219, 5.278, 9.106], [-5.157, 2.842, 9.106], [-6.094, 0.406, 9.106], [-7.032, 4.466, 9.106], [-0.469, 2.03, 9.106], [-1.406, 6.09, 9.106], [-2.344, 3.654, 9.106], [-1.875, 1.624, 7.074], [-2.813, 5.684, 7.074], [-3.75, 3.248, 7.074], [-4.688, 0.812, 7.074], [-5.625, 4.872, 7.074], [-6.563, 2.436, 7.074], [0.0, 0.0, 7.074], [-0.938, 4.06, 7.074]]}}, {"contact_thickness": "6 planes", "contact_strains": [0.0137, -0.04], "area_A2": 48.72, "weight": 0.5, "values": {"electron_barrier_eV": 1.474, "hole_barrier_eV": 1.514, "work_function_of_slab_underside_eV": 5.056, "vacuum_level_change_on_adding_sheet_eV": -0.194, "rigid_work_of_separation_J_per_m2": 3.657, "spacing_between_outer_planes_A": 2.015}, "largest_force_eV_per_A": 0.033, "structure_from_learned_potential": {"cell_A": [[-0.0, 6.496, 0.0], [-7.5, 0.0, 0.0], [0.0, 0.0, 32.017]], "symbols": ["Ga", "Ga", "Se", "Se", "Ga", "Ga", "Se", "Se", "Ga", "Ga", "Se", "Se", "Ga", "Ga", "Se", "Se", "V", "V", "V", "V", "V", "V", "V", "V", "V", "V", "V", "V", "V", "V", "V", "V", "V", "V", "V", "V", "V", "V", "V", "V", "V", "V", "V", "V", "V", "V", "V", "V", "V", "V", "V", "V", "V", "V", "V", "V", "V", "V", "V", "V", "V", "V", "V", "V"], "positions_A": [[-8.566, 3.542, 23.773], [-8.404, 2.915, 21.406], [-8.532, 5.628, 25.018], [-9.068, 6.04, 19.573], [-10.319, 6.742, 23.678], [-11.019, 6.491, 21.248], [-10.418, 8.878, 24.889], [-10.442, 9.064, 19.956], [-4.764, 3.399, 23.61], [-4.504, 4.159, 21.246], [-4.734, 5.584, 24.814], [-5.906, 6.965, 19.473], [-6.664, 6.563, 23.714], [-7.51, 7.098, 21.461], [-6.646, 8.826, 24.774], [-6.579, 10.188, 19.828], [-0.017, 0.008, 17.666], [-0.931, 4.047, 17.91], [-1.879, 1.628, 17.768], [-2.906, 5.625, 17.567], [-3.752, 3.263, 17.681], [-4.579, 0.866, 17.555], [-5.621, 4.909, 17.792], [-6.559, 2.398, 17.736], [-6.094, 0.406, 15.573], [-7.032, 4.466, 15.573], [-0.469, 2.03, 15.573], [-1.406, 6.09, 15.573], [-2.344, 3.654, 15.573], [-3.282, 1.218, 15.573], [-4.219, 5.278, 15.573], [-5.157, 2.842, 15.573], [-4.688, 0.812, 13.4], [-5.625, 4.872, 13.4], [-6.563, 2.436, 13.4], [0.0, 0.0, 13.4], [-0.938, 4.06, 13.4], [-1.875, 1.624, 13.4], [-2.813, 5.684, 13.4], [-3.75, 3.248, 13.4], [-3.282, 1.218, 11.222], [-4.219, 5.278, 11.222], [-5.157, 2.842, 11.222], [-6.094, 0.406, 11.222], [-7.032, 4.466, 11.222], [-0.469, 2.03, 11.222], [-1.406, 6.09, 11.222], [-2.344, 3.654, 11.222], [-1.875, 1.624, 9.029], [-2.813, 5.684, 9.029], [-3.75, 3.248, 9.029], [-4.688, 0.812, 9.029], [-5.625, 4.872, 9.029], [-6.563, 2.436, 9.029], [0.0, 0.0, 9.029], [-0.938, 4.06, 9.029], [-0.469, 2.03, 7.0], [-1.406, 6.09, 7.0], [-2.344, 3.654, 7.0], [-3.282, 1.218, 7.0], [-4.219, 5.278, 7.0], [-5.157, 2.842, 7.0], [-6.094, 0.406, 7.0], [-7.032, 4.466, 7.0]]}, "structure_after_dft": {"cell_A": [[-0.0, 6.496, 0.0], [-7.5, 0.0, 0.0], [0.0, 0.0, 32.017]], "symbols": ["Ga", "Ga", "Se", "Se", "Ga", "Ga", "Se", "Se", "Ga", "Ga", "Se", "Se", "Ga", "Ga", "Se", "Se", "V", "V", "V", "V", "V", "V", "V", "V", "V", "V", "V", "V", "V", "V", "V", "V", "V", "V", "V", "V", "V", "V", "V", "V", "V", "V", "V", "V", "V", "V", "V", "V", "V", "V", "V", "V", "V", "V", "V", "V", "V", "V", "V", "V", "V", "V", "V", "V"], "positions_A": [[-8.602, 3.617, 23.663], [-8.491, 2.917, 21.344], [-8.595, 5.711, 24.888], [-9.06, 6.018, 19.566], [-10.385, 6.811, 23.571], [-11.032, 6.55, 21.16], [-10.472, 8.962, 24.747], [-10.546, 8.974, 20.013], [-4.806, 3.519, 23.477], [-4.538, 4.236, 21.092], [-4.78, 5.661, 24.749], [-5.888, 7.001, 19.444], [-6.689, 6.632, 23.642], [-7.482, 7.159, 21.39], [-6.667, 8.922, 24.647], [-6.662, 10.185, 19.765], [-0.027, 0.029, 17.633], [-0.926, 4.053, 17.831], [-1.869, 1.639, 17.76], [-2.909, 5.622, 17.581], [-3.737, 3.278, 17.666], [-4.562, 0.827, 17.509], [-5.619, 4.885, 17.773], [-6.56, 2.368, 17.7], [-6.094, 0.406, 15.556], [-7.032, 4.466, 15.556], [-0.469, 2.03, 15.556], [-1.406, 6.09, 15.556], [-2.344, 3.654, 15.556], [-3.282, 1.218, 15.556], [-4.219, 5.278, 15.556], [-5.157, 2.842, 15.556], [-4.688, 0.812, 13.425], [-5.625, 4.872, 13.425], [-6.563, 2.436, 13.425], [0.0, 0.0, 13.425], [-0.938, 4.06, 13.425], [-1.875, 1.624, 13.425], [-2.813, 5.684, 13.425], [-3.75, 3.248, 13.425], [-3.282, 1.218, 11.247], [-4.219, 5.278, 11.247], [-5.157, 2.842, 11.247], [-6.094, 0.406, 11.247], [-7.032, 4.466, 11.247], [-0.469, 2.03, 11.247], [-1.406, 6.09, 11.247], [-2.344, 3.654, 11.247], [-1.875, 1.624, 9.114], [-2.813, 5.684, 9.114], [-3.75, 3.248, 9.114], [-4.688, 0.812, 9.114], [-5.625, 4.872, 9.114], [-6.563, 2.436, 9.114], [0.0, 0.0, 9.114], [-0.938, 4.06, 9.114], [-0.469, 2.03, 7.076], [-1.406, 6.09, 7.076], [-2.344, 3.654, 7.076], [-3.282, 1.218, 7.076], [-4.219, 5.278, 7.076], [-5.157, 2.842, 7.076], [-6.094, 0.406, 7.076], [-7.032, 4.466, 7.076]]}}], "notes_on_the_results": {"notes": ["in the first cell, the atoms of the sheet's lowest plane lie from 1.77 to 2.32 Å over the contact's top plane, and the barriers are means over places that differ by up to 0.07 eV", "in the second cell, the atoms of the sheet's lowest plane lie from 1.76 to 2.33 Å over the contact's top plane, and the barriers are means over places that differ by up to 0.07 eV", "a bond in the sheet has changed by over 10%, so the barriers only say where the free sheet's edges would lie"]}, "run_times": ["starting structure from the learned potential PET-MAD, 2 runs (56 to 64 atoms): 72 to 77 s each on 16 vCPUs (AMD EPYC).", "r²SCAN+rVV10 relaxation in our DFT code, 2 runs (56 to 64 atoms): 273 to 899 s each on 16 vCPUs (AMD EPYC, Intel Xeon).", "r²SCAN+rVV10 single point in our DFT code, 2 runs (56 to 64 atoms): 126 to 304 s each on 16 vCPUs (AMD EPYC).", "r²SCAN+rVV10 single points on the whole and its two parts in our DFT code, 2 runs (56 to 64 atoms): 266 to 270 s each on 16 vCPUs (AMD EPYC)."]}